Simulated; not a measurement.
{"formula": "Na2TcBr6", "space_group": "P2_1/c", "property": "a calculation that gave no result", "of": {"calculation": "magnetocrystalline anisotropy", "settings": {"functional": "r2SCAN", "self-consistent": false}}, "method": {"name": "magnetocrystalline anisotropy, for the crystal as relaxed in r²SCAN+rVV10", "program": "dft"}, "notes": ["The remaining notes are on the crystal's structure and ground state.", "Without a U, the gap in r²SCAN+rVV10 of a compound with moments on an open d shell can be several times too narrow.", "r²SCAN+rVV10 can choose the wrong magnetic order, or give one to a crystal that really has none."], "structure": {"cell": {"a": 6.794, "b": 7.207, "c": 11.917, "beta": 123.25}, "sites": [["Na", "4e", 0.2979, 0.0951, 0.7599], ["Tc", "2a", 0, 0, 0], ["Br", "4e", 0.1189, 0.025, 0.2406], ["Br", "4e", 0.2303, 0.7023, 0.0547], ["Br", "4e", 0.3586, 0.1865, 0.057]], "relaxed_in": "r²SCAN+rVV10", "starting_structure": "a calculated one from the Alexandria database"}, "ground_state": {"method": "r²SCAN+rVV10", "program": "dft", "energy_above_hull_meV_per_atom": 0, "magnetic_order": "antiferromagnetic"}, "notes_on_the_results": {"notes": ["The anisotropy is not settled, since second variation comes out unstable, and self-consistent runs alone aren't made for an order of so low a symmetry. The finest k-mesh has 24 points, with a smearing of 0.05 eV. An unstable response may be the method's fault, or the calculated collinear order may be no minimum."]}, "run_times": {"this_calculation": ["r²SCAN single point with force-theorem magnetic anisotropy, stopped by an error, 3 runs (18 atoms, 24 k-points, spin-polarised): 30 to 55 s each on 16 vCPUs, summing to 2.1 min.", "r²SCAN single point (18 atoms, 24 k-points, spin-polarised): 16 s on 16 vCPUs (AMD EPYC).", "pymatgen, Ewald sums of magnetic dipoles: 1 s on 4 vCPUs (AMD EPYC).", "Together these used 38 vCPU-minutes."]}}